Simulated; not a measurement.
{"material": "amorphous SiO₂/largely crystalline HfO₂ with an oxide layer of Te, at 10.9×10¹⁴ cations/cm²", "family": "thinner and thicker dipole layers between amorphous silica and largely crystalline hafnia", "design": {"dopant": "Te", "codopant": null, "share": 50, "cations": 12}, "added_cations_1e14_per_cm2": {"Te": 10.88}, "method": "Learned potentials made this structure. NEP89 quenched the two films, and PET-MAD relaxed them, and then, with every mass set to 25 u, melted the middle of the stack at 5000 K, held it at 3200 K for 4.5 ps, cooled it to 1400 K in 9 ps and then to 100 K, and relaxed it. r²SCAN at 500 eV (PAW, Γ point, dipole correction) then relaxed it for up to 12 steps, towards 0.12 eV/Å. Atoms tagged 0 stayed where the potentials put them, and those tagged 2 moved as one body. The undoped stacks' and crystalline oxides' values were calculated beforehand in the DFT code, with the same PAW files. A threshold shift is the vacuum step of a blank, which is the same stack with a layer of HfO₂, less this stack's. The blank's layer has as many cations as this one. What HSE06 adds to the blank is taken from a blank with eight. No cell was tested for whether bonds still join the silica to the hafnia.", "check_against_measurements": "At this dose the method failed its check. With La, Al and Y, mean shifts from the blank were 0.37 V off, where predicting no shift gives 0.29, though the three came out in the measured order. From the stack with no layer, which wasn't the check's zero, they were 0.20 V off. The measured values were interpolated or scaled from other doses, and the other elements and quantities are unchecked at this one. No measured shift was compared for Te.", "limits": "There is no silicon channel, gate metal or fixed charge, and the layer was put at the interface by hand. The potentials have no explicit long-range electrostatics. PET-MAD's energies favour large dipoles more than r²SCAN's do, so it probably exaggerates differences between layers. The slab's free faces can set its gap. The melt's height is fixed by an assumed volume for each oxide, which the added thickness mostly repeats.", "note": "This is one small glass. Its step scatters from glass to glass by 0.6 to 1.2 V, depending on the layer, so only the mean of many is a prediction. A state's shares are as the DFT code divides it among the atoms, and another division would give other shares.", "zero_of_the_shifts": "The blank only adds HfO₂ to HfO₂, which should shift nothing, yet its vacuum step lies 0.41 ± 0.05 V from that of the stack with no layer, for an unknown cause. So the zero of these shifts is unsure by about that much, and those from the blank were mostly more negative than the measured ones.", "threshold_shift_of_all_cells_V": {"mean": -0.941, "standard_error": 0.08, "cells": 128, "mean_from_the_stack_with_no_layer": -0.531}, "r2SCAN": {"vacuum_step_hafnia_less_silica_eV": -1.508, "slab_gap_eV": 2.718, "highest_filled_state_shares": {"Si": 0.01, "O": 0.74, "Hf": 0.01, "Te": 0.24}, "lowest_empty_state_shares": {"Si": 0.01, "O": 0.44, "Hf": 0.02, "Te": 0.52}, "threshold_shift_V": -0.743, "largest_force_left_eV_per_angstrom": 0.655, "dopants": {"Te": {"effective_coordination_number": 3.33, "oxygen_bond_angstrom": 1.944, "share_of_its_oxygens_on_Si": 0.36, "share_of_its_oxygens_on_Hf": 0.36}}, "Si_O_Si_bridges": 42, "oxygens_on_one_Si": 13, "O_O_bonds": 0}, "structure_from_the_learned_potentials": {"cell_angstrom": [10.5, 10.5, 32.0], "elements": "Si O O O O Si Si O O O Si O Si O O Si Si O Si Si O O O O O O O Si O O Si O O O O O O O Si O Si Si O O Si O Si O O O O Si O O O O Si O O O Si O O Si O O Si O O Si Si Si O Hf Hf O O O O O O O O Hf O Hf O O O O O Hf O Hf O Hf O O O O O Hf Hf O O Hf Hf O O O O O Hf Hf O O O O Hf Hf O O O O Hf Hf O O O O Hf Hf O O Hf Hf O Hf Hf O O O Hf O O Te O O O O O O O Te O O O Te Te O Te Te O Te Te O O O O Te O O Te Te O O Te O O O", "tags": "000001011011011100101010101100101100001101100101011011011110000110100100221222121111112221212121122121112212111222111122122112111222222112212211111111111111111111111111111111111111", "positions_angstrom": [[2.89, 8.423, 5.89], [7.888, 6.806, 6.238], [8.286, 2.009, 7.216], [9.665, 8.575, 5.742], [4.387, 8.602, 5.315], [9.3, 9.379, 13.965], [6.776, 9.222, 8.771], [4.086, 3.399, 9.958], [2.435, 8.738, 16.372], [8.072, 8.752, 7.908], [0.315, 1.206, 10.272], [10.444, 5.921, 10.75], [1.938, 3.24, 6.957], [7.383, 10.004, 10.075], [7.866, 6.298, 10.721], [9.071, 5.477, 10.028], [1.843, 8.073, 8.431], [3.144, 2.26, 6.477], [6.159, 1.721, 12.076], [1.388, 6.0, 6.432], [4.709, 1.984, 12.73], [4.971, 0.527, 5.725], [3.747, 4.222, 14.644], [1.742, 9.541, 5.533], [8.747, 3.902, 10.316], [8.966, 5.626, 8.426], [7.377, 2.766, 12.435], [2.117, 8.832, 17.965], [0.643, 9.047, 7.89], [0.4, 2.81, 6.653], [8.805, 3.006, 11.65], [2.182, 4.626, 6.194], [2.867, 9.857, 12.092], [2.904, 6.392, 12.568], [7.006, 9.18, 5.48], [5.868, 2.868, 6.169], [1.496, 6.551, 7.963], [10.315, 5.756, 6.134], [1.73, 9.083, 11.216], [6.135, 7.856, 9.44], [8.16, 8.385, 6.313], [7.442, 9.609, 11.687], [8.913, 9.488, 12.373], [10.125, 0.452, 6.262], [8.85, 5.644, 6.803], [1.646, 2.13, 10.609], [0.329, 9.528, 6.352], [2.351, 8.346, 9.906], [4.987, 1.571, 8.228], [9.577, 1.643, 11.249], [1.08, 7.79, 11.936], [9.874, 1.693, 7.234], [0.44, 9.296, 14.143], [6.66, 8.221, 11.944], [2.157, 7.042, 5.454], [6.109, 1.883, 10.478], [6.455, 7.081, 10.808], [2.079, 4.726, 11.022], [8.81, 0.2, 14.781], [5.635, 9.435, 7.645], [4.702, 1.822, 6.636], [6.578, 3.609, 8.53], [3.113, 8.473, 7.507], [1.292, 6.094, 11.804], [0.67, 10.192, 10.684], [1.97, 3.516, 8.542], [2.436, 3.471, 10.065], [10.328, 1.296, 8.719], [8.047, 4.34, 6.339], [5.421, 2.704, 9.303], [7.188, 3.207, 7.061], [5.518, 9.542, 6.031], [3.543, 1.988, 24.858], [0.042, 0.517, 26.251], [1.782, 7.372, 21.272], [7.038, 1.987, 24.862], [5.288, 4.474, 26.628], [5.294, 6.916, 26.678], [6.985, 8.527, 21.124], [5.294, 9.724, 26.624], [1.796, 0.653, 22.947], [0.079, 6.195, 20.932], [0.07, 8.64, 21.049], [3.514, 10.008, 22.577], [5.416, 4.731, 18.33], [0.1, 4.79, 22.462], [0.04, 4.515, 24.671], [0.037, 7.238, 24.865], [0.048, 9.766, 24.666], [8.788, 3.325, 22.9], [1.795, 9.721, 26.622], [5.258, 7.372, 21.324], [3.54, 4.516, 24.672], [3.557, 4.704, 22.527], [0.041, 1.99, 24.864], [7.002, 4.717, 22.51], [9.214, 4.706, 15.32], [3.541, 7.236, 24.868], [8.789, 4.475, 26.626], [3.53, 6.049, 20.853], [7.045, 7.234, 24.859], [1.795, 2.077, 21.467], [8.869, 7.389, 21.284], [1.839, 3.381, 23.052], [1.795, 1.663, 26.674], [3.544, 0.517, 26.249], [5.194, 2.056, 21.188], [8.787, 6.919, 26.685], [8.806, 8.653, 22.977], [5.282, 8.625, 23.03], [6.934, 3.31, 21.053], [3.547, 9.761, 24.667], [7.041, 5.768, 26.255], [8.789, 3.105, 25.153], [5.278, 0.636, 22.676], [6.984, 6.008, 20.775], [5.163, 1.486, 19.103], [0.372, 3.518, 20.977], [7.04, 0.519, 26.253], [8.79, 8.354, 25.15], [5.844, 9.748, 17.362], [1.788, 4.471, 26.626], [8.795, 9.728, 26.618], [5.296, 5.902, 22.717], [7.008, 5.914, 18.727], [1.79, 8.352, 25.15], [0.478, 9.038, 18.125], [1.772, 8.604, 22.971], [3.53, 3.337, 21.031], [5.289, 1.668, 26.681], [5.29, 3.107, 25.153], [5.294, 8.353, 25.151], [1.785, 6.913, 26.68], [7.041, 9.764, 24.67], [0.036, 5.767, 26.256], [7.0, 9.943, 22.559], [8.486, 8.113, 14.6], [1.792, 3.105, 25.151], [3.538, 5.766, 26.258], [1.842, 5.914, 22.721], [8.789, 1.667, 26.68], [7.042, 4.512, 24.671], [0.084, 10.016, 22.537], [5.262, 3.369, 22.987], [8.563, 7.405, 19.209], [9.902, 3.376, 18.363], [3.97, 6.273, 16.596], [3.902, 10.387, 14.601], [9.32, 2.13, 16.93], [8.776, 0.674, 22.753], [5.261, 6.08, 11.191], [8.407, 4.599, 18.329], [8.636, 9.044, 17.086], [3.763, 5.81, 18.651], [6.635, 0.249, 12.485], [0.709, 4.41, 17.683], [3.557, 8.578, 21.131], [3.098, 0.896, 13.372], [9.291, 5.473, 13.686], [0.165, 0.905, 21.024], [9.797, 7.574, 17.645], [9.61, 2.042, 15.017], [7.076, 0.805, 20.963], [4.935, 10.139, 18.986], [1.69, 7.955, 14.788], [9.687, 3.782, 12.753], [2.35, 7.498, 18.884], [8.751, 5.855, 22.654], [0.675, 5.757, 13.34], [4.294, 5.138, 12.608], [5.138, 7.124, 19.135], [0.378, 7.105, 15.773], [7.042, 8.65, 16.054], [5.088, 5.058, 15.636], [3.055, 10.085, 18.421], [5.374, 6.113, 13.97], [8.646, 2.009, 21.306], [0.874, 1.65, 14.925], [3.412, 0.834, 21.006], [6.992, 6.907, 16.845]]}, "structure_after_r2SCAN": {"cell_angstrom": [10.5, 10.5, 32.0], "elements": "Si O O O O Si Si O O O Si O Si O O Si Si O Si Si O O O O O O O Si O O Si O O O O O O O Si O Si Si O O Si O Si O O O O Si O O O O Si O O O Si O O Si O O Si O O Si Si Si O Hf Hf O O O O O O O O Hf O Hf O O O O O Hf O Hf O Hf O O O O O Hf Hf O O Hf Hf O O O O O Hf Hf O O O O Hf Hf O O O O Hf Hf O O O O Hf Hf O O Hf Hf O Hf Hf O O O Hf O O Te O O O O O O O Te O O O Te Te O Te Te O Te Te O O O O Te O O Te Te O O Te O O O", "tags": "000001011011011100101010101100101100001101100101011011011110000110100100221222121111112221212121122121112212111222111122122112111222222112212211111111111111111111111111111111111111", "positions_angstrom": [[2.89, 8.423, 5.89], [7.888, 6.806, 6.238], [8.286, 2.009, 7.216], [9.665, 8.575, 5.742], [4.387, 8.602, 5.315], [9.226, 9.46, 14.121], [6.776, 9.222, 8.771], [4.097, 3.356, 9.947], [2.157, 8.389, 16.435], [8.072, 8.752, 7.908], [0.243, 1.23, 10.288], [10.63, 5.996, 10.57], [1.938, 3.24, 6.957], [7.376, 9.988, 10.103], [8.093, 6.576, 10.712], [9.163, 5.597, 10.025], [1.843, 8.073, 8.431], [3.144, 2.26, 6.477], [6.126, 1.761, 12.131], [1.388, 6.0, 6.432], [4.718, 2.015, 12.86], [4.971, 0.527, 5.725], [3.324, 4.332, 14.383], [1.742, 9.541, 5.533], [8.737, 4.086, 10.431], [8.966, 5.626, 8.426], [7.335, 2.833, 12.444], [1.877, 8.61, 18.018], [0.643, 9.047, 7.89], [0.4, 2.81, 6.653], [8.782, 3.128, 11.722], [2.182, 4.626, 6.194], [2.665, 9.949, 12.162], [3.072, 6.554, 12.15], [7.006, 9.18, 5.48], [5.868, 2.868, 6.169], [1.496, 6.551, 7.963], [10.315, 5.756, 6.134], [1.603, 9.121, 11.252], [6.148, 7.846, 9.442], [8.16, 8.385, 6.313], [7.423, 9.637, 11.735], [8.853, 9.491, 12.517], [10.125, 0.452, 6.262], [8.85, 5.644, 6.803], [1.633, 2.086, 10.587], [0.329, 9.528, 6.352], [2.234, 8.352, 9.947], [4.987, 1.571, 8.228], [9.524, 1.764, 11.227], [1.031, 7.806, 12.041], [9.874, 1.693, 7.234], [0.369, 9.315, 14.301], [6.62, 8.248, 11.969], [2.157, 7.042, 5.454], [6.088, 1.871, 10.517], [6.582, 7.122, 10.81], [2.163, 4.683, 10.961], [8.817, 0.287, 14.918], [5.635, 9.435, 7.645], [4.702, 1.822, 6.636], [6.578, 3.609, 8.53], [3.113, 8.473, 7.507], [1.417, 6.115, 11.656], [0.516, 10.196, 10.708], [1.97, 3.516, 8.542], [2.456, 3.402, 10.043], [10.328, 1.296, 8.719], [8.047, 4.34, 6.339], [5.446, 2.682, 9.313], [7.188, 3.207, 7.061], [5.518, 9.542, 6.031], [3.532, 1.642, 24.839], [0.031, 0.172, 26.232], [1.731, 7.064, 21.202], [7.027, 1.642, 24.844], [5.276, 4.129, 26.609], [5.282, 6.57, 26.66], [6.974, 8.216, 21.074], [5.283, 9.379, 26.605], [1.783, 0.317, 22.944], [0.029, 5.864, 20.95], [0.032, 8.32, 21.026], [3.498, 9.661, 22.576], [5.296, 4.438, 18.471], [0.099, 4.459, 22.457], [0.028, 4.17, 24.652], [0.026, 6.893, 24.847], [0.037, 9.421, 24.648], [8.775, 2.971, 22.848], [1.784, 9.376, 26.603], [5.258, 7.058, 21.29], [3.529, 4.17, 24.654], [3.54, 4.367, 22.502], [0.029, 1.644, 24.846], [6.985, 4.382, 22.476], [10.074, 4.31, 15.378], [3.53, 6.891, 24.85], [8.777, 4.129, 26.608], [3.53, 5.697, 20.741], [7.034, 6.889, 24.841], [1.786, 1.735, 21.466], [8.841, 7.045, 21.271], [1.838, 3.045, 23.049], [1.784, 1.318, 26.656], [3.532, 0.172, 26.23], [5.196, 1.734, 21.187], [8.776, 6.574, 26.667], [8.786, 8.306, 22.954], [5.292, 8.281, 23.005], [6.904, 2.998, 21.014], [3.536, 9.416, 24.649], [7.03, 5.423, 26.236], [8.778, 2.759, 25.134], [5.259, 0.299, 22.669], [7.011, 5.71, 20.694], [5.062, 1.224, 19.095], [0.395, 3.193, 20.993], [7.029, 0.174, 26.235], [8.779, 8.009, 25.132], [5.445, 9.535, 17.267], [1.777, 4.126, 26.608], [8.784, 9.382, 26.6], [5.281, 5.566, 22.644], [6.9, 5.639, 18.647], [1.779, 8.007, 25.132], [0.239, 8.875, 18.152], [1.741, 8.271, 22.94], [3.513, 2.99, 21.03], [5.277, 1.322, 26.662], [5.279, 2.762, 25.134], [5.283, 8.007, 25.133], [1.773, 6.568, 26.662], [7.03, 9.419, 24.651], [0.025, 5.422, 26.238], [6.983, 9.615, 22.537], [8.44, 8.208, 14.849], [1.78, 2.76, 25.132], [3.527, 5.421, 26.239], [1.859, 5.581, 22.65], [8.778, 1.322, 26.661], [7.031, 4.167, 24.653], [0.067, 9.674, 22.531], [5.254, 3.034, 22.971], [8.617, 7.058, 19.116], [9.961, 3.504, 18.324], [4.002, 6.066, 16.549], [3.345, 10.543, 14.703], [9.938, 2.164, 16.896], [8.754, 0.343, 22.728], [5.584, 5.914, 11.166], [8.231, 4.317, 18.078], [8.166, 9.052, 17.343], [3.711, 5.566, 18.644], [6.631, 0.288, 12.522], [0.492, 4.952, 17.949], [3.554, 8.217, 21.155], [2.837, 1.098, 13.364], [9.816, 5.486, 13.975], [0.128, 0.589, 21.039], [9.461, 7.597, 17.53], [9.577, 2.212, 14.968], [7.055, 0.498, 20.96], [4.672, 9.913, 18.949], [1.702, 7.992, 14.633], [9.66, 3.828, 12.859], [2.184, 7.348, 19.0], [8.709, 5.52, 22.644], [1.015, 5.524, 13.133], [4.3, 5.146, 12.376], [5.082, 6.901, 19.076], [0.42, 6.767, 15.241], [6.79, 8.505, 16.066], [4.796, 4.776, 15.414], [2.796, 9.912, 18.409], [5.303, 5.932, 13.918], [8.651, 1.661, 21.259], [0.73, 1.7, 14.388], [3.397, 0.471, 20.991], [6.99, 6.74, 16.825]]}, "run_times": ["melt and quench of 2 cells with the learned potential PET-MAD, 64 runs (180 atoms): 2,871 to 10,060 s each on 4 vCPUs (AMD EPYC, Intel Xeon).", "r²SCAN relaxation, 128 runs (180 atoms): 181 to 1,734 s each on 16 vCPUs (AMD EPYC, Intel Xeon).", "HSE06 single point, 4 runs (180 atoms): 1,315 to 2,470 s each on 16 vCPUs (Intel Xeon)."]}